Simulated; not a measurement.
{"formula": "La2Zn3GaAl4", "space_group": "P-4m2", "property": "orbital make-up of the electronic states", "method": {"name": "r²SCAN, with Löwdin's projections of the states", "program": "our DFT code", "known_error": "In our tests on 61 crystals, our DFT code and VASP agreed within 0.05 eV on a centre and 1 point on a share nine times in ten, but another choice of orbitals often changes a share by 10 to 60% of itself, and typically moves a centre by 0.1 eV, or by 0.3 for an early metal's d and 0.7 for a metal's p."}, "notes": ["Our DFT code projects the states on free atoms' orbitals, made orthogonal by Löwdin's method, and our own script averages over energy, so counts and shares are approximate.", "A shell's centre is the mean energy of the middle 80% of its filled states, over all its element's atoms, and its marks are the means around their 10% and 90% points. Its count includes its share of the bonds, so a formally empty shell has one too.", "In our tests against measurement (in arXiv:1505.05245 and arXiv:2007.11150), r²SCAN put the d states of Zn and Cd 1.6 to 3.2 eV too high.", "Energies are from the Fermi level, and states are counted down to −12 eV, or −17 for La 5d, Zn 3d, Ga 4s, Ga 4p and Al 3p. A shell may have gaps between its marks, so its centre is a mean and needn't be a level. Weight in a distant band can pull a mark far out, and the centre too.", "Densities of states are of both spins, and are converged to about 5%, except beside narrow peaks and in dips. Those at the Fermi level are averaged over about 0.1 eV, so beside a steep edge they take in its tail.", "The rest of the states lies in shells that aren't named, such as most elements' outer s, or in no orbital, as between the atoms. Most metals' empty p shells aren't projected on, so their neighbours' counts and shares take in part of that weight.", "The d shell of La is wide enough to take in part of the neighbours' states, so its weight in the filled states and at the Fermi level can be too high.", "The f shell of La is empty in the free atom, so its count is mixed in from other states, and its weight in the filled states and at the Fermi level depends much on the projection."], "values": {"filled_shells": {"La 5d": {"electrons_per_atom": 2.5, "centre_eV": -2.28, "lower_mark_eV": -6.4, "upper_mark_eV": -0.5}, "La 4f": {"electrons_per_atom": 0.2, "centre_eV": -1.67, "lower_mark_eV": -4.8, "upper_mark_eV": -0.2}, "Zn 3d": {"electrons_per_atom": 9.9, "centre_eV": -7.75, "lower_mark_eV": -8.0, "upper_mark_eV": -7.5}, "Ga 4s": {"electrons_per_atom": 1.0, "centre_eV": -7.13, "lower_mark_eV": -9.4, "upper_mark_eV": -3.2}, "Ga 4p": {"electrons_per_atom": 2.4, "centre_eV": -3.43, "lower_mark_eV": -7.2, "upper_mark_eV": -1.1}, "Al 3p": {"electrons_per_atom": 2.5, "centre_eV": -2.98, "lower_mark_eV": -7.3, "upper_mark_eV": -0.9}}, "states_at_the_fermi_level_per_eV_per_atom": 0.25, "mean_states_per_eV_per_atom_in_ranges_from_the_fermi_level": {"−1.5 to 0 eV": 0.41, "−0.3 to 0 eV": 0.21, "0 to 0.3 eV": 0.26, "0 to 1.5 eV": 0.43}, "shares_at_the_fermi_level_percent": {"Al 3p": 33, "La 5d": 31, "La 4f": 8, "Ga 4p": 6, "Ga 4s": 2, "Zn 3d": 1, "the rest": 19}, "states_at_the_fermi_level_per_eV_per_atom_of_its_element": {"La 5d": 0.38, "La 4f": 0.096, "Zn 3d": 0.009, "Ga 4s": 0.049, "Ga 4p": 0.15, "Al 3p": 0.2}}, "structure": {"cell": {"a": 4.311, "c": 10.739}, "sites": [["La", "2g", 0, 0.5, 0.2467], ["Zn", "1a", 0, 0, 0], ["Zn", "2g", 0, 0.5, 0.6349], ["Ga", "1b", 0.5, 0.5, 0], ["Al", "1c", 0.5, 0.5, 0.5], ["Al", "1d", 0, 0, 0.5], ["Al", "2g", 0, 0.5, 0.8666]], "relaxed_in": "r²SCAN", "starting_structure": "a calculated one from the Alexandria database"}, "ground_state": {"method": "r²SCAN", "program": "our DFT code", "energy_above_hull_meV_per_atom": 12, "magnetic_order": "none"}, "notes_on_the_results": {"notes": ["Within 1.5 eV of the Fermi level the density of states, per eV and atom and averaged over about 0.1 eV, is highest (0.75) at the upper end of that range. Within 1.5 eV of the Fermi level it is lowest (0.16) at +0.35 eV."]}, "run_times": {"this_property": ["Our DFT code, r²SCAN single point with density of states (10 atoms, 256 k-points, 1,350-point k-mesh for the density of states): 25 s on 16 vCPUs (AMD EPYC)."]}}